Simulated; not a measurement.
{"formula": "YAu4Ga2Al", "space_group": "R-3m", "property": "orbital make-up of the electronic states", "method": {"name": "r²SCAN, with Löwdin's projections of the states", "program": "our DFT code", "known_error": "In our tests on 61 crystals, our DFT code and VASP agreed within 0.05 eV on a centre and 1 point on a share nine times in ten, but another choice of orbitals often changes a share by 10 to 60% of itself, and typically moves a centre by 0.1 eV, or by 0.3 for an early metal's d and 0.7 for a metal's p."}, "notes": ["Our DFT code projects the states on free atoms' orbitals, made orthogonal by Löwdin's method, and our own script averages over energy, so counts and shares are approximate.", "A shell's centre is the mean energy of the middle 80% of its filled states, over all its element's atoms, and its marks are the means around their 10% and 90% points. Its count includes its share of the bonds, so a formally empty shell has one too.", "Energies are from the Fermi level, and states are counted down to −12 eV, or −17 for Y 4d, Ga 4s, Ga 4p and Al 3p. A shell may have gaps between its marks, so its centre is a mean and needn't be a level. Weight in a distant band can pull a mark far out, and the centre too.", "Densities of states are of both spins, and are converged to about 5%, except beside narrow peaks and in dips. Those at the Fermi level are averaged over about 0.1 eV, so beside a steep edge they take in its tail.", "The rest of the states lies in shells that aren't named, such as most elements' outer s, or in no orbital, as between the atoms. Most metals' empty p shells aren't projected on, so their neighbours' counts and shares take in part of that weight.", "The d shell of Y is wide enough to take in part of the neighbours' states, so its weight in the filled states and at the Fermi level can be too high.", "These states are calculated without spin–orbit coupling, which would split Au 5d."], "structure": {"cell": {"a": 4.432, "c": 26.17}, "sites": [["Y", "3a", 0, 0, 0], ["Au", "6c", 0, 0, 0.1368], ["Au", "6c", 0, 0, 0.3987], ["Ga", "6c", 0, 0, 0.2587], ["Al", "3b", 0, 0, 0.5]], "relaxed_in": "r²SCAN", "starting_structure": "a calculated one from the Alexandria database"}, "values": {"filled_shells": {"Y 4d": {"electrons_per_atom": 2.2, "centre_eV": -2.76, "lower_mark_eV": -7.0, "upper_mark_eV": -0.3}, "Au 5d": {"electrons_per_atom": 9.6, "centre_eV": -5.35, "lower_mark_eV": -6.7, "upper_mark_eV": -3.7}, "Ga 4s": {"electrons_per_atom": 1.3, "centre_eV": -6.61, "lower_mark_eV": -9.4, "upper_mark_eV": -1.6}, "Ga 4p": {"electrons_per_atom": 2.4, "centre_eV": -3.66, "lower_mark_eV": -7.4, "upper_mark_eV": -0.6}, "Al 3p": {"electrons_per_atom": 2.3, "centre_eV": -4.75, "lower_mark_eV": -8.6, "upper_mark_eV": -0.7}}, "states_at_the_fermi_level_per_eV_per_atom": 0.33, "mean_states_per_eV_per_atom_in_ranges_from_the_fermi_level": {"−1.5 to 0 eV": 0.34, "−0.3 to 0 eV": 0.35, "0 to 0.3 eV": 0.33, "0 to 1.5 eV": 0.31}, "shares_at_the_fermi_level_percent": {"Ga 4p": 30, "Y 4d": 25, "Au 5d": 13, "Al 3p": 11, "Ga 4s": 4, "the rest": 16}, "states_at_the_fermi_level_per_eV_per_atom_of_its_element": {"Y 4d": 0.67, "Au 5d": 0.086, "Ga 4s": 0.054, "Ga 4p": 0.4, "Al 3p": 0.29}}, "ground_state": {"method": "r²SCAN", "program": "our DFT code", "energy_above_hull_meV_per_atom": 77, "magnetic_order": "none"}, "notes_on_the_results": {"notes": ["Within 1.5 eV of the Fermi level the density of states, per eV and atom and averaged over about 0.1 eV, is highest (0.43) at +0.45 eV. Within 1.5 eV of the Fermi level it is lowest (0.23) at +1.30 eV."]}, "run_times": {"this_property": ["Our DFT code, r²SCAN single point with density of states (8 atoms, 9×9×9 k-mesh, 17×17×17 k-mesh for the density of states): 36 s on 16 vCPUs (AMD EPYC)."]}}